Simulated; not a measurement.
{"formula": "Bi2(SO4)3", "space_group": "P2_1/c", "property": "spin–orbit splittings at the band edges", "method": {"name": "r²SCAN with spin–orbit coupling", "program": "dft", "known_error": "In our tests on 11 semiconductors with no atom heavier than tellurium, r²SCAN's split-off energies were typically 5% under the measured ones (in Carrier and Wei, arXiv:cond-mat/0403409), while its gaps are usually too narrow, and its spin splittings have had only one test against measurement (Sakano et al., arXiv:1205.3005)."}, "notes": ["The bands, and so the gap, were made self-consistent with spin–orbit coupling, with no atom moved.", "The crystal has an inversion, which with time reversal keeps every level twofold, so no band's spins are split.", "Coordinates of k are in the reciprocal axes of the conventional cell.", "The remaining notes are on the crystal's structure and ground state.", "With spin–orbit coupling a gap in r²SCAN is usually too narrow, so it needn't be nearer the real one than the gap without."], "caution": "The crystal's structure or ground state is in some doubt; see the notes after the results.", "structure": {"cell": {"a": 8.811, "b": 9.437, "c": 14.479, "beta": 121.81}, "sites": [["Bi", "4e", 0.1481, 0.0274, 0.3824], ["Bi", "4e", 0.3449, 0.0406, 0.117], ["S", "4e", 0.0237, 0.6352, 0.6304], ["S", "4e", 0.2542, 0.1059, 0.6612], ["S", "4e", 0.4472, 0.7596, 0.9916], ["O", "4e", 0.0404, 0.7278, 0.1845], ["O", "4e", 0.127, 0.5251, 0.7158], ["O", "4e", 0.123, 0.0778, 0.6939], ["O", "4e", 0.0984, 0.6406, 0.5606], ["O", "4e", 0.1681, 0.0949, 0.9336], ["O", "4e", 0.161, 0.0997, 0.5411], ["O", "4e", 0.2633, 0.7052, 0.9425], ["O", "4e", 0.3282, 0.2517, 0.2004], ["O", "4e", 0.3971, -0.0018, 0.7087], ["O", "4e", 0.4249, 0.146, 0.4452], ["O", "4e", 0.4721, 0.6919, 0.4026], ["O", "4e", 0.4769, 0.6201, 0.5647]], "relaxed_in": "r²SCAN", "starting_structure": "a calculated one from the Alexandria database"}, "values": {"r²SCAN_gap_without_the_coupling_eV": 4.71, "r²SCAN_gap_with_the_coupling_eV": 3.62, "valence_top_at": "zone-boundary point k = (0.5, 0, 0)", "conduction_bottom_at": "Γ", "valence_spin_splitting_meV": 0, "valence_spin_splitting_coefficient_α_eV_Å": 0, "conduction_spin_splitting_meV": 0, "conduction_spin_splitting_coefficient_α_eV_Å": 0}, "ground_state": {"method": "r²SCAN", "program": "dft", "energy_above_hull_meV_per_atom": 20, "magnetic_order": "none"}, "notes_on_the_results": {"notes": ["Without the coupling, neither edge is a threefold level that lies clear of the other bands, so no split-off energy is given.", "The remaining notes are on the crystal's structure and ground state.", "The crystal's relaxation moved far from the starting structure.", "The crystal lies 20 meV per atom above another structure of this formula, one from the Materials Project in space group C2/c.", "The ground state's band edges weren't searched for again with spin–orbit coupling, so its gap with that may be too wide.", "Without spin–orbit coupling, a wide gap in r²SCAN of an oxide of Bi is typically within about 10% of the measured edge of absorption."]}, "run_times": {"this_property": ["r²SCAN+SOC single point with band energies (68 atoms, 12 k-points, with a search for the band edges over many further k-points): 80 s on 16 vCPUs (AMD EPYC)."]}}